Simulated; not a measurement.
{"material": "amorphous GaScO₃ on monolayer WSe₂", "family": "amorphous insulators on monolayer channels", "design": {"channel": "WSe2", "host": "Ga", "guest": "Sc", "share": 0.5, "nitrogen": 0}, "what": "one periodic stack of amorphous GaScO₃ and monolayer WSe₂, with two interfaces", "formula": "Ga27Sc27W12H8O85Se24", "method": "A stack is periodic, with one perfect trigonal prismatic sheet of 12 formula units between the two faces of a film of the insulator. The film was melted and quenched alone by the learned potential PET-MAD, with every mass set to 25 u, and four hydrogens on each face, which extra anions balance (two H₂O in an oxide). Restraints kept it within 21 Å, the anions apart, and each hydrogen on an anion near its face. That potential, with D3's dispersion, laid the sheet on the film and set the stack's height. Then r²SCAN+rVV10 relaxed its atoms for up to about eight steps at Γ, and r²SCAN at one other k-point lined up the sheet and the film's middle by the potentials at their atoms. The insulator's edges are medians over 6 cells of the glass alone, which PET-MAD quenched and r²SCAN relaxed. They are from PBE0 with 1/ε∞ of exact exchange, in one snapshot of PET-MAD's zero-point and 300 K vibrations. The sheet is cut from the 2H crystal, as r²SCAN+rVV10 relaxes that. Its edges are the free sheet's in HSE06, each moved as spin–orbit coupling moves r²SCAN's. The code is our DFT code, but for the crystal, the spin–orbit shifts and the glass's ε∞, which are VASP's.", "check_against_measurements": {"summary": "This method failed its check, against 20 barriers for holes by photoemission on MoS₂ and WS₂ of one or more layers. A change of insulator was 1.31 eV off (root mean square), where 0.5 was allowed and predicting no change gives 1.28. The values were 1.0 eV off, and the worst, one each of TiO₂ and ZnO, 2.5 eV. Three changes of channel on silica were 0.95 eV off, against 0.57. Six conduction edges by internal photoemission were from 0.4 eV too low to 1.4 eV too high. These figures are from before hydrogen was tethered to the anions in the melt. The channel's gap, which the barrier for electrons subtracts, is unchecked, as are the density, the permittivity and the bonds.", "properties": {}}, "caveats": ["The barriers rest on the dipoles of the film's faces, which the potential and the assumed amount of hydrogen set, and the standard errors leave that out. The potential feels no long-range field, and nothing keeps a film unpolarised. So a stack's barriers are for the film's middle, between faces whose own can differ by 2 eV. An insulator that is grown on a sheet may meet it quite differently, and its screening of the sheet's gap isn't included.", "A stack has a gap if r²SCAN gives it over 0.3 eV at its one k-point. The others are averaged in, and the mean is unsound if they are the majority.", "By our own rule, a cell is partly crystallised if its cations' strongest Bragg peak is over half a perfect crystal's. Glassy ones have 0.15 to 0.4 of it, and some lie between.", "The hybrid's gaps of these glasses can miss those of real films by about 2 eV either way. Silica's is 9.9 eV against a measured 8.9 (Afanas'ev and Stesmans, 2000).", "The quick quench leaves defects in some films, such as molecules of water, or silicon with under four anions."], "this_stack": {"electron_barrier_ev": 1.11, "hole_barrier_ev": 2.558, "r2scan_gap_at_one_k_point_ev": 2.299}, "mean_of_all_stacks": {"electron_barrier_ev": 1.047, "hole_barrier_ev": 2.621, "percent_with_a_gap": 100.0}, "partly_crystallised": false, "strongest_bragg_peak_of_the_cations": 0.306, "closest_pair_across_without_hydrogen": {"atoms": "Se–O", "angstrom": 3.16}, "hydrogens_on_no_anion": 0, "oxygens_with_two_or_more_hydrogens": 1, "quench_ps": 15.3, "structure_from_learned_potential": {"lattice_angstrom": [[11.424, 0.0, 0.0], [-5.712, 9.894, 0.0], [0.0, 0.0, 26.079]], "sites_fractional": [["W", 0.1738, 0.6724, 0.0614], ["Se", 0.8394, 0.3377, 0.9982], ["Se", 0.842, 0.3379, 0.1257], ["W", 0.3406, 0.004, 0.0627], ["Se", 0.0065, 0.6712, 0.9981], ["Se", 0.0082, 0.6714, 0.1261], ["W", 0.174, 0.1711, 0.0622], ["Se", 0.8416, 0.8384, 0.9984], ["Se", 0.8409, 0.8387, 0.1262], ["W", 0.3424, 0.505, 0.0612], ["Se", 0.0077, 0.1703, 0.9979], ["Se", 0.0074, 0.1717, 0.1257], ["W", 0.5075, 0.8383, 0.0615], ["Se", 0.1741, 0.5045, 0.9977], ["Se", 0.1744, 0.5042, 0.1232], ["W", 0.5071, 0.3374, 0.0627], ["Se", 0.1747, 0.0043, 0.9986], ["Se", 0.1738, 0.0047, 0.1263], ["W", 0.6744, 0.673, 0.0622], ["Se", 0.3416, 0.3368, 0.9983], ["Se", 0.3406, 0.339, 0.1259], ["W", 0.8409, 0.0048, 0.062], ["Se", 0.5087, 0.6721, 0.9976], ["Se", 0.5068, 0.6721, 0.1251], ["W", 0.6739, 0.1708, 0.0624], ["Se", 0.3409, 0.839, 0.9979], ["Se", 0.3403, 0.8365, 0.1259], ["W", 0.8418, 0.5051, 0.0625], ["Se", 0.5071, 0.1705, 0.9992], ["Se", 0.5075, 0.1712, 0.1265], ["W", 0.0075, 0.8378, 0.0624], ["Se", 0.675, 0.5055, 0.9996], ["Se", 0.674, 0.5057, 0.126], ["W", 0.0063, 0.3364, 0.0612], ["Se", 0.6747, 0.0055, 0.998], ["Se", 0.6737, 0.0036, 0.1259], ["O", 0.262, 0.8832, 0.4139], ["Sc", 0.4073, 0.3263, 0.6297], ["O", 0.3713, 0.1526, 0.4727], ["O", 0.3722, 0.1322, 0.5961], ["Ga", 0.7427, 0.1581, 0.3502], ["O", 0.6102, 0.2065, 0.5049], ["Sc", 0.456, 0.8985, 0.4504], ["O", 0.9365, 0.9662, 0.6266], ["O", 0.4729, 0.5862, 0.2384], ["O", 0.1212, 0.0114, 0.5406], ["O", 0.6903, 0.6341, 0.5836], ["O", 0.2423, 0.3642, 0.3067], ["O", 0.4799, 0.9276, 0.7571], ["Sc", 0.5832, 0.6624, 0.4147], ["Sc", 0.5838, 0.7061, 0.6183], ["Ga", 0.8725, 0.1512, 0.7263], ["O", 0.9892, 0.5369, 0.4553], ["Sc", 0.2309, 0.3333, 0.7236], ["Ga", 0.5905, 0.0937, 0.7896], ["O", 0.6854, 0.9156, 0.6146], ["O", 0.1636, 0.5261, 0.2425], ["O", 0.4946, 0.7719, 0.4051], ["Sc", 0.5989, 0.9319, 0.6949], ["O", 0.6243, 0.9462, 0.4916], ["O", 0.5048, 0.5488, 0.4875], ["O", 0.1656, 0.6232, 0.6066], ["O", 0.5208, 0.2064, 0.7953], ["O", 0.1201, 0.4091, 0.4126], ["O", 0.8762, 0.5332, 0.334], ["Ga", 0.1453, 0.7065, 0.4395], ["Ga", 0.1982, 0.027, 0.7626], ["Ga", 0.5991, 0.2396, 0.4352], ["Ga", 0.1097, 0.0278, 0.6577], ["Ga", 0.4684, 0.2961, 0.7444], ["Ga", 0.4091, 0.0698, 0.655], ["O", 0.4134, 0.491, 0.3927], ["O", 0.9245, 0.2754, 0.338], ["O", 0.7599, 0.4149, 0.2439], ["Sc", 0.3126, 0.6366, 0.6556], ["Ga", 0.594, 0.3591, 0.838], ["O", 0.9431, 0.4289, 0.5456], ["Sc", 0.3736, 0.3283, 0.4476], ["O", 0.7552, 0.1417, 0.5622], ["O", 0.2836, 0.2114, 0.7649], ["O", 0.2886, 0.9922, 0.7061], ["O", 0.874, 0.7438, 0.5071], ["Sc", 0.9577, 0.4419, 0.3827], ["O", 0.0011, 0.5399, 0.7695], ["Ga", 0.2947, 0.8568, 0.7491], ["O", 0.6815, 0.1033, 0.8472], ["O", 0.3447, 0.6621, 0.3209], ["O", 0.0688, 0.8394, 0.3351], ["O", 0.3437, 0.519, 0.7641], ["Sc", 0.5566, 0.9543, 0.5679], ["O", 0.4793, 0.3644, 0.5499], ["O", 0.5363, 0.3378, 0.3985], ["O", 0.2044, 0.8942, 0.7979], ["Ga", 0.9071, 0.8792, 0.4626], ["O", 0.0314, 0.2879, 0.7502], ["Sc", 0.0861, 0.2579, 0.358], ["O", 0.2318, 0.7214, 0.7011], ["Sc", 0.2932, 0.5829, 0.3948], ["O", 0.1368, 0.6271, 0.3731], ["O", 0.7487, 0.4698, 0.5058], ["O", 0.2193, 0.2117, 0.6567], ["Ga", 0.9293, 0.6032, 0.5195], ["Sc", 0.6864, 0.3851, 0.3301], ["Ga", 0.7567, 0.3204, 0.5483], ["O", 0.6845, 0.6729, 0.6767], ["Ga", 0.0422, 0.4523, 0.7236], ["O", 0.5634, 0.4438, 0.3011], ["O", 0.0952, 0.71, 0.262], ["O", 0.4178, 0.9086, 0.3158], ["O", 0.4989, 0.7308, 0.6881], ["Ga", 0.3127, 0.5309, 0.2712], ["O", 0.781, 0.4651, 0.835], ["O", 0.2372, 0.2964, 0.5027], ["O", 0.55, 0.4467, 0.7888], ["O", 0.234, 0.2266, 0.3939], ["O", 0.0802, 0.9549, 0.4402], ["Sc", 0.5574, 0.5935, 0.7421], ["O", 0.3951, 0.5038, 0.604], ["O", 0.7794, 0.9668, 0.7237], ["O", 0.7017, 0.9815, 0.3371], ["O", 0.9315, 0.6505, 0.5922], ["O", 0.1156, 0.7498, 0.5098], ["Ga", 0.7947, 0.0932, 0.4973], ["O", 0.509, 0.2425, 0.6823], ["O", 0.874, 0.206, 0.6573], ["Ga", 0.8584, 0.0783, 0.6097], ["O", 0.7854, 0.8059, 0.4097], ["O", 0.171, 0.447, 0.6753], ["O", 0.9984, 0.0522, 0.3468], ["Ga", 0.0395, 0.4073, 0.4851], ["O", 0.4329, 0.7494, 0.5834], ["Sc", 0.2175, 0.7847, 0.3274], ["Sc", 0.1521, 0.0202, 0.3712], ["O", 0.4371, 0.4232, 0.698], ["O", 0.9255, 0.7011, 0.6951], ["O", 0.6994, 0.3626, 0.6079], ["Sc", 0.9664, 0.844, 0.576], ["O", 0.2945, 0.6885, 0.4614], ["Sc", 0.849, 0.8301, 0.7166], ["Sc", 0.0757, 0.7049, 0.6528], ["O", 0.7137, 0.1626, 0.7352], ["Ga", 0.6329, 0.5254, 0.5283], ["Sc", 0.039, 0.4005, 0.6101], ["O", 0.3828, 0.9203, 0.5211], ["Sc", 0.7712, 0.5665, 0.6443], ["Ga", 0.3414, 0.4637, 0.5368], ["Ga", 0.6145, 0.6154, 0.2783], ["O", 0.0207, 0.2189, 0.5765], ["Sc", 0.818, 0.8847, 0.3384], ["O", 0.9095, 0.02, 0.5012], ["O", 0.7534, 0.3088, 0.3933], ["Ga", 0.4648, 0.0768, 0.3388], ["Ga", 0.5194, 0.8234, 0.3342], ["O", 0.3381, 0.1252, 0.3296], ["Sc", 0.7307, 0.2967, 0.6755], ["O", 0.7597, 0.7036, 0.772], ["O", 0.7295, 0.4487, 0.7111], ["Ga", 0.9422, 0.6926, 0.2976], ["O", 0.1935, 0.492, 0.5291], ["Ga", 0.4567, 0.1952, 0.5359], ["O", 0.1232, 0.8884, 0.6266], ["Sc", 0.2662, 0.7054, 0.5407], ["O", 0.8986, 0.2455, 0.4618], ["O", 0.5276, 0.0135, 0.6409], ["O", 0.5179, 0.3216, 0.9], ["Sc", 0.2204, 0.9595, 0.4894], ["O", 0.8077, 0.7312, 0.2805], ["Ga", 0.0849, 0.1475, 0.5293], ["O", 0.6283, 0.1922, 0.3075], ["O", 0.045, 0.9893, 0.7255], ["Sc", 0.3844, 0.3284, 0.3381], ["Sc", 0.8502, 0.5782, 0.7635], ["O", 0.541, 0.0705, 0.4031], ["O", 0.9434, 0.457, 0.6646], ["O", 0.6133, 0.7221, 0.3325], ["H", 0.1056, 0.6339, 0.2491], ["H", 0.1441, 0.4886, 0.2084], ["H", 0.6943, 0.3491, 0.2203], ["H", 0.8369, 0.4017, 0.2415], ["H", 0.8329, 0.4217, 0.8421], ["H", 0.6227, 0.0629, 0.8762], ["H", 0.5729, 0.3945, 0.9231], ["H", 0.3118, 0.5375, 0.7954]]}, "structure_after_r2scan": {"lattice_angstrom": [[11.424, 0.0, 0.0], [-5.712, 9.894, 0.0], [0.0, 0.0, 26.079]], "sites_fractional": [["W", 0.274, 0.7426, 0.0691], ["Se", 0.9401, 0.4084, 0.0057], ["Se", 0.9411, 0.4089, 0.1336], ["W", 0.44, 0.0748, 0.0695], ["Se", 0.1068, 0.7419, 0.0052], ["Se", 0.1085, 0.7431, 0.1334], ["W", 0.274, 0.242, 0.0696], ["Se", 0.9405, 0.9088, 0.0056], ["Se", 0.9411, 0.9087, 0.1339], ["W", 0.4421, 0.5757, 0.0699], ["Se", 0.107, 0.2415, 0.0055], ["Se", 0.1075, 0.242, 0.1337], ["W", 0.6072, 0.9085, 0.0697], ["Se", 0.2747, 0.5751, 0.0055], ["Se", 0.2749, 0.5759, 0.1325], ["W", 0.6067, 0.4082, 0.0697], ["Se", 0.2742, 0.0757, 0.0053], ["Se", 0.2736, 0.0751, 0.1337], ["W", 0.7742, 0.7427, 0.0698], ["Se", 0.4403, 0.4093, 0.006], ["Se", 0.4403, 0.408, 0.1339], ["W", 0.9406, 0.0751, 0.0698], ["Se", 0.6077, 0.7422, 0.0056], ["Se", 0.6081, 0.7427, 0.134], ["W", 0.7738, 0.2417, 0.07], ["Se", 0.4411, 0.9092, 0.0053], ["Se", 0.44, 0.9081, 0.1337], ["W", 0.9412, 0.5758, 0.0697], ["Se", 0.6075, 0.2415, 0.0057], ["Se", 0.606, 0.2409, 0.1335], ["W", 0.1074, 0.9088, 0.0694], ["Se", 0.7742, 0.5756, 0.006], ["Se", 0.7738, 0.5756, 0.1338], ["W", 0.1071, 0.4081, 0.0694], ["Se", 0.7739, 0.0755, 0.0057], ["Se", 0.7738, 0.0748, 0.134], ["O", 0.2384, 0.8671, 0.4191], ["Sc", 0.3881, 0.3182, 0.6282], ["O", 0.3493, 0.1349, 0.4697], ["O", 0.3487, 0.1232, 0.5947], ["Ga", 0.71, 0.1287, 0.3466], ["O", 0.583, 0.1939, 0.5036], ["Sc", 0.4226, 0.8728, 0.448], ["O", 0.9173, 0.962, 0.6233], ["O", 0.4605, 0.5703, 0.2357], ["O", 0.0954, 0.9995, 0.5355], ["O", 0.6604, 0.6146, 0.5835], ["O", 0.2197, 0.3314, 0.2983], ["O", 0.4596, 0.9192, 0.7558], ["Sc", 0.5553, 0.6418, 0.4135], ["Sc", 0.5614, 0.6963, 0.6166], ["Ga", 0.8517, 0.1424, 0.7232], ["O", 0.9725, 0.5175, 0.4554], ["Sc", 0.2123, 0.3254, 0.7226], ["Ga", 0.5716, 0.0859, 0.7874], ["O", 0.6635, 0.9059, 0.6116], ["O", 0.1661, 0.5392, 0.2475], ["O", 0.464, 0.7484, 0.4034], ["Sc", 0.5761, 0.922, 0.6926], ["O", 0.6, 0.9397, 0.4874], ["O", 0.4839, 0.5409, 0.486], ["O", 0.1413, 0.613, 0.606], ["O", 0.5021, 0.1979, 0.7938], ["O", 0.0965, 0.3737, 0.4013], ["O", 0.8409, 0.5091, 0.3462], ["Ga", 0.1186, 0.6861, 0.4334], ["Ga", 0.1782, 0.0193, 0.7605], ["Ga", 0.5509, 0.198, 0.4324], ["Ga", 0.0884, 0.0229, 0.6559], ["Ga", 0.4509, 0.2884, 0.7431], ["Ga", 0.3866, 0.0594, 0.6531], ["O", 0.3878, 0.4653, 0.3905], ["O", 0.8925, 0.2406, 0.3362], ["O", 0.7524, 0.3866, 0.2493], ["Sc", 0.2918, 0.6287, 0.6535], ["Ga", 0.5713, 0.3479, 0.8376], ["O", 0.9172, 0.4199, 0.5494], ["Sc", 0.3394, 0.3041, 0.4413], ["O", 0.732, 0.1307, 0.5587], ["O", 0.265, 0.2035, 0.7631], ["O", 0.2684, 0.9827, 0.7051], ["O", 0.8475, 0.7348, 0.5077], ["Sc", 0.9268, 0.3998, 0.3885], ["O", 0.9831, 0.5357, 0.769], ["Ga", 0.274, 0.848, 0.748], ["O", 0.6709, 0.1045, 0.8437], ["O", 0.3211, 0.6234, 0.3208], ["O", 0.0737, 0.8024, 0.3274], ["O", 0.3246, 0.5103, 0.7636], ["Sc", 0.532, 0.9421, 0.5647], ["O", 0.453, 0.3532, 0.5472], ["O", 0.505, 0.3088, 0.3945], ["O", 0.1807, 0.8844, 0.796], ["Ga", 0.8827, 0.865, 0.4601], ["O", 0.0097, 0.2784, 0.748], ["Sc", 0.0607, 0.2236, 0.3499], ["O", 0.2115, 0.7132, 0.6998], ["Sc", 0.2614, 0.5528, 0.3947], ["O", 0.1107, 0.599, 0.3689], ["O", 0.7292, 0.4609, 0.5057], ["O", 0.1987, 0.2065, 0.6552], ["Ga", 0.9065, 0.5948, 0.5209], ["Sc", 0.6576, 0.3569, 0.3338], ["Ga", 0.7294, 0.3088, 0.547], ["O", 0.6659, 0.6691, 0.6756], ["Ga", 0.0235, 0.4458, 0.724], ["O", 0.5427, 0.4194, 0.2989], ["O", 0.0107, 0.6404, 0.2533], ["O", 0.3787, 0.864, 0.3078], ["O", 0.4774, 0.7205, 0.6864], ["Ga", 0.2999, 0.5019, 0.2684], ["O", 0.7584, 0.4547, 0.8334], ["O", 0.2139, 0.2835, 0.499], ["O", 0.5272, 0.4365, 0.7887], ["O", 0.208, 0.1939, 0.3872], ["O", 0.0498, 0.9232, 0.4345], ["Sc", 0.5379, 0.5846, 0.7409], ["O", 0.3725, 0.4924, 0.6029], ["O", 0.7576, 0.9582, 0.7211], ["O", 0.6684, 0.9528, 0.3347], ["O", 0.9091, 0.6436, 0.5925], ["O", 0.088, 0.7323, 0.5089], ["Ga", 0.7706, 0.0854, 0.4929], ["O", 0.4879, 0.2306, 0.6812], ["O", 0.8557, 0.1985, 0.6542], ["Ga", 0.8347, 0.0698, 0.606], ["O", 0.7566, 0.7871, 0.4086], ["O", 0.1516, 0.4401, 0.675], ["O", 0.9762, 0.0149, 0.3398], ["Ga", 0.0119, 0.3956, 0.4942], ["O", 0.4099, 0.738, 0.5819], ["Sc", 0.1809, 0.6958, 0.3019], ["Sc", 0.1299, 0.9782, 0.3647], ["O", 0.4193, 0.4147, 0.6963], ["O", 0.9041, 0.6925, 0.6954], ["O", 0.6748, 0.3527, 0.6071], ["Sc", 0.9476, 0.8377, 0.5748], ["O", 0.2626, 0.6636, 0.46], ["Sc", 0.8282, 0.8217, 0.7163], ["Sc", 0.0542, 0.697, 0.6526], ["O", 0.6911, 0.1518, 0.7314], ["Ga", 0.6098, 0.5139, 0.5263], ["Sc", 0.016, 0.3884, 0.6121], ["O", 0.3563, 0.9026, 0.52], ["Sc", 0.7483, 0.5589, 0.644], ["Ga", 0.322, 0.4482, 0.5353], ["Ga", 0.5953, 0.593, 0.2788], ["O", 0.996, 0.2102, 0.5717], ["Sc", 0.7873, 0.862, 0.3366], ["O", 0.889, 0.0158, 0.4928], ["O", 0.7165, 0.2671, 0.3938], ["Ga", 0.4285, 0.0338, 0.3304], ["Ga", 0.4883, 0.7939, 0.3326], ["O", 0.3122, 0.0956, 0.3231], ["Sc", 0.7087, 0.2905, 0.6749], ["O", 0.7371, 0.6942, 0.7714], ["O", 0.7046, 0.4413, 0.7108], ["Ga", 0.9109, 0.6617, 0.3055], ["O", 0.1724, 0.4775, 0.5314], ["Ga", 0.4294, 0.1833, 0.5339], ["O", 0.102, 0.8821, 0.6256], ["Sc", 0.2399, 0.6913, 0.5396], ["O", 0.8801, 0.2468, 0.4615], ["O", 0.5018, 0.9996, 0.6379], ["O", 0.503, 0.3148, 0.901], ["Sc", 0.1941, 0.9377, 0.4866], ["O", 0.785, 0.7093, 0.2857], ["Ga", 0.0597, 0.1362, 0.5251], ["O", 0.5966, 0.1627, 0.3048], ["O", 0.0249, 0.9842, 0.7237], ["Sc", 0.3596, 0.2942, 0.3328], ["Sc", 0.8295, 0.5697, 0.7633], ["O", 0.498, 0.0348, 0.3975], ["O", 0.9216, 0.4483, 0.6656], ["O", 0.5836, 0.6957, 0.3319], ["H", 0.9588, 0.5681, 0.2292], ["H", 0.1367, 0.5282, 0.2125], ["H", 0.676, 0.34, 0.2263], ["H", 0.7893, 0.3266, 0.251], ["H", 0.8123, 0.4157, 0.844], ["H", 0.6551, 0.0219, 0.8592], ["H", 0.5582, 0.3929, 0.9217], ["H", 0.3009, 0.5156, 0.7986]]}, "definitions": "The barrier for holes is the channel's valence edge less the insulator's, and that for electrons is the insulator's conduction edge less the channel's. By our own rule, the glass's valence edge passes over one filled level for every 20 anions, which in oxides usually puts it 0.2 to 0.7 eV under the highest, and with nitrogen can put it further. Its conduction edge passes over up to as many empty levels that are spread over fewer than ten atoms.", "run_times": ["r²SCAN and HSE06 on the channel in our DFT code, 2 runs (3 to 12 atoms): 24 to 45 s each on 16 vCPUs (AMD EPYC, Intel Xeon).", "melt, quench and vibrations of the glass with PET-MAD, 6 runs (115 atoms): 1,742 to 2,979 s each on 4 vCPUs (AMD EPYC, Intel Xeon).", "r²SCAN relaxation of the glass in our DFT code, 6 runs (115 atoms): 110 to 466 s each on 16 vCPUs (AMD EPYC, Intel Xeon).", "levels of the glass in our DFT code, once with HSE06 and twice with dielectric-dependent PBE0, 6 runs (115 atoms): 327 to 579 s each on 16 vCPUs (AMD EPYC).", "melt and quench of the film with PET-MAD, 16 runs (147 atoms): 1,223 to 2,974 s each on 4 vCPUs (AMD EPYC, Intel Xeon).", "relaxation of the sheet on the film with PET-MAD and D3, 16 runs (183 atoms): 375 to 988 s each on 4 vCPUs (AMD EPYC, Intel Xeon).", "r²SCAN+rVV10 relaxation of the stack in our DFT code, 16 runs (183 atoms): 73 to 356 s each on 16 vCPUs (AMD EPYC, Intel Xeon)."]}